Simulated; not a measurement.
{"formula": "ScPdPtSn", "space_group": "F-43m", "property": "optical response and colour of a metal", "method": {"name": "r²SCAN", "program": "dft", "known_error": "In our tests on 21 metals, its reflectance near 633 nm missed the measured one by 4 percentage points in the median, but by 19 to 28 in copper, TiN and AuAl₂, and in an earlier test by 38 in VN."}, "notes": ["The spectrum is that of independent particles, without local fields or spin–orbit coupling. The free electrons' damping isn't calculated, but taken as 0.1 eV. The transitions between bands are smeared by 0.1 eV, and their lifetimes, which would smooth peaks and dips, are left out.", "A reflectance is a flat surface's at normal incidence, and the colour is that of its mirror reflection in daylight. They and ε are means over polarisations. The film is free-standing and has that mean ε, and the sunlight is AM1.5G. The sphere is far smaller than the wavelength, and a value for a range is a mean over photon energy. The dip is the lowest clear local minimum from 390 to 750 nm, and its place is only rough.", "The lowest plasmon is taken as the first energy at which ε₁ rises through zero with an ε₂ under 2, or under 5 if that zero is sharp. The strongest peak of energy loss can lie far higher. Over 8 eV ε₁ often grazes zero, so the plasmon can be many eV wide, and another zero could have counted. Its energy hasn't been tested against measurement."], "values": {"unscreened_plasma_energy_of_free_electrons_eV": 4.97, "lowest_plasmon_eV": 13.22, "interband_onset_eV": null, "reflectance_percent": {"450 nm": 33, "550 nm": 44, "633 nm": 60, "650 nm": 62}, "permittivity_at_633_nm": {"ε1": -7.1, "ε2": 12}, "dip_in_reflectance": {"wavelength_nm": 460, "reflectance_percent": 33}, "interband_ε2": {"0.5 eV": 57, "0.75 eV": 32, "1 eV": 15, "1.25 eV": 17, "1.5 eV": 25, "2 eV": 11, "3 eV": 9.7, "5 eV": 14}, "plasmonic_quality_−ε1/ε2_at_633_nm": 0.58, "colour_CIELAB": {"L*": 74, "a*": 9, "b*": 15, "C*": 18}, "sunlight_absorbed_by_an_opaque_piece_percent": 44, "daylight_through_a_10_nm_film_percent": 42, "absorption_of_a_small_sphere_in_water_um2_per_um3": {"400 to 700 nm": 21, "700 to 1350 nm": 6.2}, "mean_interband_ε2_from_800_to_2500_nm": 26}, "structure": {"cell": {"a": 6.549}, "sites": [["Sc", "4a", 0, 0, 0], ["Pd", "4c", 0.25, 0.25, 0.25], ["Pt", "4d", 0.75, 0.75, 0.75], ["Sn", "4b", 0.5, 0.5, 0.5]], "relaxed_in": "r²SCAN", "starting_structure": "a calculated one from the Alexandria database"}, "ground_state": {"method": "r²SCAN", "program": "dft", "energy_above_hull_meV_per_atom": 21, "magnetic_order": "none"}, "notes_on_the_results": {"notes": ["The mean ε₁ first rises through zero at 1.24 eV, but with an ε₂ of 18 that is too damped to count as a plasmon. The lowest zero that is sharp, or has little loss, is the plasmon at 13.22 eV.", "Up to 8 eV, the mean ε₂ of the transitions between bands has local peaks of 25 at 1.6 eV, 14 at 5.0 eV and 9.3 at 6.9 eV. It is already over 1 at 0.3 eV, the lowest energy that is looked at, so no onset is given. A clear window, in which it stays under 1 just above the plasmon, is looked for only where the plasmon lies under 5 eV.", "Between 0.5 and 5 eV, a small sphere of it in water absorbs with its most prominent peak at 2.26 eV, where its cross-section for each volume is 26 μm² per μm³ and ε is −1.4 + 8.7i. By 5 eV that cross-section has risen further, to 34. The sphere's plasmon needs ε₁ near −3.5 and a small ε₂."]}, "run_times": {"this_property": ["r²SCAN single point with independent-particle optics (4 atoms, 1,024 k-points, 68 bands, k·p interpolation between the k-points): 25 s on 4 vCPUs (AMD EPYC)."]}}